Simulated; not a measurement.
{"formula": "Ca4AsP2", "space_group": "I-42d", "property": "relaxed structure and formation energy", "method": {"name": "r²SCAN", "program": "dft", "known_error": "On compounds other than oxides and halides in our tests, it missed measured formation enthalpies by 0.06 eV per atom and volumes by 1.6% on average. Its competing phases and elements may have used any of our builds. Put on one zero, their energies agreed within 0.13 meV per atom in nine of ten, but about one magnetic run in fifty ended in another state."}, "notes": ["A learned potential took the relaxation's first steps, and DFT finished it. No distortion of lower symmetry was looked for, except any that an order of spins or orbitals brings, so the crystal may be unstable against one.", "The hull is built from a list of measured and predicted phases of these elements, in the same method. Most of those were relaxed by a learned potential and then loosely by DFT, which in a few left the potential's cell as it was.", "The states at the Fermi level are averaged over about 0.1 eV.", "The formation energy is relative to fcc Ca, black As (not its usual form) and black P (measured enthalpies usually start from red P or else from white P, which lies higher).", "Our list of phases has no other structure of this formula, so none was compared."], "values": {"formation_energy_eV_per_atom": -1.284, "energy_above_hull_meV_per_atom": 68, "cohesive_energy_eV_per_atom": 3.85, "band_gap_eV": 0.0, "states_at_fermi_level_per_eV_per_atom": 0.77, "unenhanced_sommerfeld_coefficient_mJ_per_K2_per_mol_of_atoms": 1.82, "density_g_per_cm3": 2.92, "volume_Å3_per_atom": 24.18, "magnetic_order": "none", "dimensions_of_bonding": 3, "is_polar": false, "nearest_neighbours_Å": {"Ca–P": 2.88, "Ca–As": 2.94}, "neighbours": {"Ca": "4 P at 2.88 to 3.18 Å and 2 As at 2.94 and 3.18 Å [CaP₄As₂ octahedron, uneven bonds, angles 80 to 108°]", "As": "8 Ca (4 at 2.94 and 4 at 3.18 Å)", "P": "8 Ca at 2.88 to 3.18 Å"}, "shortest_distances_of_other_pairs_Å": {"Ca–Ca": 3.37}, "lowest_mixture_of_other_formulas": [{"formula": "Ca4P3", "space_group": "Pbam", "share_of_atoms": 0.667, "formation_energy_eV_per_atom": -1.341, "structure_is_by_analogy": true}, {"formula": "Ca4As3", "space_group": "Pbam", "share_of_atoms": 0.333, "formation_energy_eV_per_atom": -1.372, "structure_is_from": "the Materials Project"}], "energy_above_that_mixture_meV_per_atom": 68}, "structure": {"cell": {"a": 8.8, "c": 8.744}, "sites": [["Ca", "16e", 0.0705, 0.1783, 0.3083], ["As", "4a", 0, 0, 0], ["P", "8d", 0.3737, 0.25, 0.125]], "relaxed_in": "r²SCAN", "before_relaxation": {"source": "a calculated one from the Alexandria database", "space_group": "I-42d", "cell": {"a": 8.832, "c": 8.77}, "sites": [["Ca", "16e", 0.0701, 0.1784, 0.3091], ["As", "4a", 0, 0, 0], ["P", "8d", 0.3734, 0.25, 0.125]]}}, "notes_on_the_results": {"notes": ["Through its 2 As and 4 P, Ca shares faces with 5 Ca, edges with 6 Ca, and corners with 15 Ca (Ca–P/As–Ca 131 to 162°).", "No lower state came from starting with parallel or opposed spins."]}, "run_times": {"relaxation_and_ground_state": ["The learned potential PET-MAD, first guess at the structure, which DFT may not use (14 atoms): 16 s on 4 vCPUs (AMD EPYC).", "r²SCAN single point, 6 runs (14 atoms): from 13 s (5×5×5 k-mesh, light settings) to 30 s (5×5×5 k-mesh, spin-polarised, light settings) on 4 vCPUs (AMD EPYC), summing to 2.1 min.", "r²SCAN single point, 2 runs (spin-polarised, light settings): 12 s (14 atoms, 5×5×5 k-mesh) and 30 s (28 atoms, 64 k-points) on 16 vCPUs (AMD EPYC).", "r²SCAN relaxation (14 atoms, 5×5×5 k-mesh, 4 steps): 14 s on 16 vCPUs (AMD EPYC).", "r²SCAN single point with band energies (14 atoms, 5×5×5 k-mesh, bands at 95 k-points): 15 s on 16 vCPUs (AMD EPYC).", "Together these used 28 vCPU-minutes."]}}